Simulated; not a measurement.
{"formula": "Y2Be2GeO7", "space_group": "P-42_1m", "property": "Seebeck coefficient against doping and temperature", "of": {"carriers": "holes"}, "method": {"name": "Boltzmann equation at a constant relaxation time, on HSE06's bands with spin–orbit coupling, as our own script fitted them to its levels and r²SCAN's", "program": "The DFT code and BoltzTraP2 26.3.1", "known_error": "In our only tests with gaps over 1 eV in r²SCAN, on three oxides and TiCoSb, whose gaps reach 2.2 eV, it fell short of all 14 measured coefficients, typically by a third."}, "notes": ["BoltzTraP2 interpolated the bands from 71 k-points that symmetry leaves distinct, and misses further points near the edges by about 2 meV.", "Each mass is that of one parabolic band with as many holes and the same conductivity or Seebeck coefficient.", "The values without an axis are for grains of all orientations side by side.", "While one sign of carrier conducts, the coefficient depends on how the relaxation time changes with energy, and not on its length. The second set of values has scattering in proportion to the density of states, which in doped crystals missed measurements by more, nearly always falling short, and sometimes had the wrong sign.", "Doping only moves the Fermi level in the static crystal's bands, which is crude at 10²¹ per cm³. Phonon drag and polarons are left out, and whether the crystal can be so doped or so heated isn't calculated.", "The remaining notes are on the crystal's structure and ground state.", "The gap in r²SCAN is typically 20 to 30% too narrow, by our tests."], "caution": "Some of these results are doubtful; see the notes after them.", "values": {"net_doping_per_cm3": [1e+18, 1e+19, 1e+20, 1e+21], "seebeck_coefficient_microvolt_per_K": {"300 K": [767, 569, 374, 191], "600 K": [839, 640, 442, 245], "900 K": [872, 674, 476, 277]}, "seebeck_coefficient_with_scattering_by_density_of_states_microvolt_per_K": {"300 K": [622, 424, 234, 91], "600 K": [769, 570, 374, 190], "900 K": [833, 635, 437, 245]}, "seebeck_coefficient_by_axis_microvolt_per_K": {"a": {"300 K": [762, 564, 369, 187], "600 K": [837, 639, 440, 244], "900 K": [871, 673, 474, 276]}, "c": {"300 K": [791, 593, 396, 208], "600 K": [845, 646, 448, 249], "900 K": [878, 679, 481, 282]}}, "conductivity_over_relaxation_time_1e18_per_ohm_m_s": {"300 K": [0.0057, 0.056, 0.55, 4.9], "600 K": [0.0036, 0.036, 0.35, 3.3], "900 K": [0.0027, 0.027, 0.27, 2.6]}, "conductivity_over_relaxation_time_by_axis_1e18_per_ohm_m_s": {"a": {"300 K": [0.007, 0.07, 0.68, 6.0], "600 K": [0.0043, 0.043, 0.43, 4.0], "900 K": [0.0032, 0.032, 0.32, 3.1]}, "c": {"300 K": [0.003, 0.03, 0.3, 2.8], "600 K": [0.0021, 0.021, 0.21, 2.0], "900 K": [0.0016, 0.016, 0.16, 1.6]}}, "fermi_level_below_the_valence_band_top_eV": {"300 K": [-0.15, -0.09, -0.03, 0.03], "600 K": [-0.39, -0.27, -0.15, -0.02], "900 K": [-0.64, -0.46, -0.28, -0.1]}, "conductivity_mass_in_electron_masses": {"300 K": [5.0, 5.0, 5.1, 5.7], "600 K": [7.9, 7.9, 8.0, 8.4], "900 K": [10, 10, 11, 11]}, "seebeck_mass_in_electron_masses": {"300 K": [8.3, 8.3, 8.5, 8.9], "600 K": [7.2, 7.2, 7.2, 7.0], "900 K": [6.3, 6.3, 6.3, 6.1]}, "highest_power_factor_over_relaxation_time_1e10_W_per_m_K2_s": {"300 K": 18, "600 K": 20, "900 K": 20}, "doping_at_that_power_factor_per_cm3": {"300 K": 1e+21, "600 K": 1e+21, "900 K": 1e+21}, "seebeck_coefficient_at_that_power_factor_microvolt_per_K": {"300 K": 191, "600 K": 245, "900 K": 277}, "gap_of_these_bands_eV": 6.43}, "structure": {"cell": {"a": 7.393, "c": 4.785}, "sites": [["Y", "4e", 0.1585, 0.6585, 0.4949], ["Be", "4e", 0.3648, 0.8648, 0.0479], ["Ge", "2a", 0, 0, 0], ["O", "2c", 0, 0.5, 0.8138], ["O", "4e", 0.3577, 0.8577, 0.7182], ["O", "8f", 0.0814, 0.1711, 0.7842]], "relaxed_in": "r²SCAN", "starting_structure": "a measured one from the Crystallography Open Database"}, "ground_state": {"method": "r²SCAN", "program": "dft", "energy_above_hull_meV_per_atom": 0, "magnetic_order": "none"}, "notes_on_the_results": {"notes": ["The bands are r²SCAN's, corrected by a fit to HSE06's own levels at 37 k-points. Near the edges the fit misses a point that is left out of it by about 3 meV, on average.", "The bands have a gap of 6.43 eV, against a gap of 5.37 eV in r²SCAN with spin–orbit coupling.", "Within 0.3 eV of their top, the valence bands have maxima at Γ (one valley), at Γ (one valley, 0.03 eV lower), at Z (one valley, shared by 2 bands, 0.04 eV lower), at M (one valley, 0.11 eV lower) and further off at other points. Valleys with a barrier of under 15 meV between them count as one.", "The highest power factor is sought among the dopings of 10¹⁷ to 10²¹ per cm³ that give the coefficient the carriers' own sign, and leave the Fermi level within 0.5 eV of the gap. At 300, 600 and 900 K it is still rising at one of those limits."]}, "run_times": {"this_property": ["r²SCAN+SOC single point with band energies, 4 runs (24 atoms, 45 k-points): from 14 s (bands at 7 k-points) to 44 s (bands at 56 k-points) on 16 vCPUs (AMD EPYC), summing to 1.7 min.", "Gaussian-process model of a hybrid's correction to the bands, 3 runs: 1 to 2 s each on 4 vCPUs (AMD EPYC), summing to 5 s.", "HSE06+SOC single point with band energies, 3 runs (24 atoms, 16 k-points, light settings): from 2.3 min (bands at 12 k-points) to 3.4 min (bands at 9 k-points) on 16 vCPUs (AMD EPYC), summing to 8.9 min.", "BoltzTraP2, band interpolation and Boltzmann transport (24 atoms, 36 bands, 71 irreducible k-points): 7 s on 4 vCPUs (AMD EPYC).", "BoltzTraP2, band interpolation and search for valleys (24 atoms, 36 bands, 71 irreducible k-points): 2 s on 4 vCPUs (AMD EPYC).", "Together these used 2.8 vCPU-hours."]}}